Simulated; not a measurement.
{"formula": "TaPtCu", "space_group": "Imm2", "property": "electric field gradients and quadrupole couplings", "method": {"name": "r²SCAN", "program": "dft", "known_error": "These runs use's own PAW data, which differ from the ground state's."}, "notes": ["The gradients are for atoms at rest. Vzz is the tensor's principal value of largest size. A coupling is the size of eQVzz/h, for the isotope's tabulated quadrupole moment Q (Stone, IAEA, INDC(NDS)-0833, 2021).", "Spin–orbit coupling is left out, which can move the gradients at and beside Ta and Pt. In our tests it moved some heavy elements' by next to nothing, and Bi's in Bi₂Se₃ by over half.", "We haven't compared a gradient at Pt with measurement, so the known error doesn't cover it."], "caution": "Some of these results are doubtful; see the notes after them.", "values": {"sites": {"Ta": {"Vzz_1e21_V_per_m2": 1.63, "asymmetry": 0.67, "isotope": "181Ta", "quadrupole_coupling_size_MHz": 125, "highest_NQR_line_MHz": 25.5}, "Pt": {"Vzz_1e21_V_per_m2": 1.22, "asymmetry": 0.65, "Vzz_axis": "along b"}, "Cu": {"Vzz_1e21_V_per_m2": 1.16, "asymmetry": 0.6, "isotope": "63Cu", "quadrupole_coupling_size_MHz": 6.16, "highest_NQR_line_MHz": 3.26}}}, "structure": {"cell": {"a": 2.797, "b": 3.888, "c": 8.156}, "sites": [["Ta", "2a", 0, 0, 0], ["Pt", "2a", 0, 0, 0.3295], ["Cu", "2a", 0, 0, 0.6664]], "relaxed_in": "r²SCAN", "starting_structure": "a calculated one from the Alexandria database"}, "ground_state": {"method": "r²SCAN", "program": "dft", "energy_above_hull_meV_per_atom": 29, "magnetic_order": "none"}, "notes_on_the_results": {"notes": ["At Pt, a coarser mesh of k-points changes the gradient by 7%.", "By Löwdin's projections in the DFT code, Pt's d orbitals hold 8.90 electrons, and dxy + dx²−y² − (dxz + dyz)/2 − dz² is −0.02, with z along the axis of Vzz. These counts move charge from anions to cations, so they compare only between sites with like neighbours, and to about 0.03 electron. A positive imbalance makes Vzz more positive, but uneven p orbitals, which aren't counted, often outweigh it.", "The gradient at Pt is what is left of large parts that cancel.", "At Ta and Cu, a coarser mesh of k-points may change the gradient by up to a quarter, or by 0.04 × 10²¹ V/m² where it is small."]}, "run_times": {"this_property": ["r²SCAN single point with electric field gradients (3 atoms, 24,000 k-points): 3.8 min on 4 vCPUs (Intel Xeon).", "r²SCAN single point with electric field gradients on a coarser k-mesh as a check (3 atoms, 9,000 k-points): 2.5 min on 4 vCPUs (Intel Xeon).", "r²SCAN single point (3 atoms, 4,608 k-points): 32 s on 4 vCPUs (AMD EPYC).", "Together these used 27 vCPU-minutes."]}}